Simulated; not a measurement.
{"formula": "Ba2Al2Sb3", "space_group": "C2/m", "property": "Mössbauer parameters", "of": {"nucleus": "121Sb"}, "method": {"name": "r²SCAN+rVV10", "program": "dft", "known_error": "In our tests its isomer shifts missed 16 measured ones by 0.5 mm/s on average, and its quadrupole couplings missed 83 measured ones of various elements, three of them Sb's, by 10% in the median."}, "notes": ["The parameters are for atoms at rest. Velocities are for the γ ray of 37.13 keV. The coupling is eQVzz, for the ground level's tabulated quadrupole moment Q of −543 mb (Stone, IAEA, INDC(NDS)-0833, 2021). A site's number counts its element's sites in the structure's order.", "The isomer shift is against InSb, from the density at the nucleus by a straight line that is fitted to the measured shifts of 16 sites. In our tests that line put InSb itself at +0.47 mm/s, and not at zero. How well it ranks similar crystals hasn't been tested.", "Spin–orbit coupling is left out, which can move the gradients at and beside Sb. In our tests it moved some heavy elements' by next to nothing, and Bi's in Bi₂Se₃ by over half."], "values": {"sites": {"Sb1": {"isomer_shift_mm_per_s": 0.56, "quadrupole_coupling_mm_per_s": 6.27, "Vzz_1e21_V_per_m2": -14.3, "asymmetry": 0.29, "Vzz_axis": "towards a neighbouring Al"}, "Sb2": {"isomer_shift_mm_per_s": 0.62, "quadrupole_coupling_mm_per_s": -4.71, "Vzz_1e21_V_per_m2": 10.7, "asymmetry": 0.29, "Vzz_axis": "along b"}, "Sb3": {"isomer_shift_mm_per_s": 0.66, "quadrupole_coupling_mm_per_s": -9.1, "Vzz_1e21_V_per_m2": 20.8, "asymmetry": 0.32, "Vzz_axis": "along c (towards a neighbouring Al)"}}, "mean_isomer_shift_mm_per_s": 0.61}, "structure": {"cell": {"a": 17.322, "b": 4.631, "c": 13.981, "beta": 124.26}, "sites": [["Ba", "4i", 0.1004, 0, 0.466], ["Ba", "4i", 0.2421, 0, 0.8511], ["Al", "4i", 0.0937, 0, 0.1644], ["Al", "4i", 0.4578, 0, 0.191], ["Sb", "4i", 0.0932, 0, 0.9482], ["Sb", "4i", 0.3522, 0, 0.7015], ["Sb", "4i", 0.4123, 0, 0.3416]], "relaxed_in": "r²SCAN+rVV10", "starting_structure": "a calculated one from the Open Quantum Materials Database"}, "ground_state": {"method": "r²SCAN+rVV10", "program": "dft", "energy_above_hull_meV_per_atom": 81, "magnetic_order": "none"}, "notes_on_the_results": {"notes": ["By Löwdin's projections, Sb1's valence shell holds 1.48 s and 3.63 p electrons, of which the p orbital along the axis of Vzz holds 1.28 electrons, and the two across it 1.17 each on average; Sb2's valence shell holds 1.51 s and 3.72 p electrons, of which the p orbital along the axis of Vzz holds 1.15 electrons, and the two across it 1.29 each on average; Sb3's valence shell holds 1.51 s and 3.81 p electrons, of which the p orbital along the axis of Vzz holds 1.11 electrons, and the two across it 1.35 each on average. These counts move charge from anions to cations, so they compare only between sites with like neighbours, and to about 0.03 electron. In our tests such counts followed large changes of a gradient, but not always those of about 10%. In a few test crystals an s electron was worth about −19 mm/s of shift, and a p electron +1."]}, "run_times": {"this_property": ["r²SCAN+rVV10 single point with electric field gradients, 2 runs (14 atoms): 19 s (225 k-points) and 26 s (450 k-points) on 16 vCPUs (AMD EPYC).", "r²SCAN+rVV10 single point (14 atoms, 225 k-points): 28 s on 16 vCPUs (AMD EPYC).", "Together these used 19 vCPU-minutes."]}}